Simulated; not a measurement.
{"formula": "BaCdCl4", "space_group": "P4/nbm", "property": "spin–orbit splittings at the band edges", "method": {"name": "r²SCAN with spin–orbit coupling", "program": "dft", "known_error": "In our tests on 11 semiconductors with no atom heavier than tellurium, r²SCAN's split-off energies were typically 5% under the measured ones (in Carrier and Wei, arXiv:cond-mat/0403409), while its gaps are usually too narrow, and its spin splittings have had only one test against measurement (Sakano et al., arXiv:1205.3005)."}, "notes": ["The bands, and so the gap, were made self-consistent with spin–orbit coupling, with no atom moved.", "The crystal has an inversion, which with time reversal keeps every level twofold, so no band's spins are split.", "The remaining notes are on the crystal's structure and ground state.", "The gap of a halide in r²SCAN+rVV10 is typically 25 to 35% too narrow, by our tests."], "caution": "Some of these results are doubtful; see the notes after them.", "structure": {"origin_choice": 2, "cell": {"a": 7.247, "c": 6.629}, "sites": [["Ba", "2a", 0.25, 0.25, 0], ["Cd", "2d", 0.75, 0.25, 0.5], ["Cl", "8m", 0.0648, 0.9352, 0.2545]], "relaxed_in": "r²SCAN+rVV10", "starting_structure": "a calculated one from the Alexandria database"}, "values": {"r²SCAN_gap_without_the_coupling_eV": 4.65, "r²SCAN_gap_with_the_coupling_eV": 4.62, "valence_top_at": "Γ", "conduction_bottom_at": "Γ", "valence_spin_splitting_meV": 0, "valence_spin_splitting_coefficient_α_eV_Å": 0, "conduction_spin_splitting_meV": 0, "conduction_spin_splitting_coefficient_α_eV_Å": 0}, "ground_state": {"method": "r²SCAN+rVV10", "program": "dft", "energy_above_hull_meV_per_atom": 32, "magnetic_order": "none"}, "notes_on_the_results": {"notes": ["Without the coupling, the valence edge at Γ has three levels within 11 meV. With it, the second pair of levels there lies 3.9 meV lower than the first, and the third 83 meV lower. The closest fit to one threefold level has a split-off energy of 81 meV. That doesn't count as a value, since without the coupling another level lies only 224 meV beyond them, and may be among those pairs.", "Without the coupling, the conduction edge isn't a threefold level that lies clear of the other bands, so it gets no split-off energy."]}, "run_times": {"this_property": ["r²SCAN single point, 2 runs (12 atoms): 10 s (36 k-points) and 28 s (108 k-points) on 4 vCPUs (Intel Xeon).", "r²SCAN single point with band energies, 2 runs (12 atoms, 36 k-points): 17 s (bands at 15 k-points) and 41 s (bands at 35 k-points) on 4 vCPUs (Intel Xeon).", "r²SCAN+SOC single point with band energies (12 atoms, 36 k-points, with a search for the band edges over many further k-points): 17 s on 16 vCPUs (Intel Xeon).", "Together these used 11 vCPU-minutes."]}}